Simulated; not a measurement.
{"formula": "VB2", "space_group": "P6/mmm", "property": "surface energy and work function", "of": {"face": "(1 0 -1 1)", "termination": "B, with V at 0.33 Å beneath it as cut"}, "method": {"name": "r²SCAN on a slab", "program": "dft", "known_error": "In our r²SCAN tests, work functions were 0.2 eV too low on average and up to 0.7 (37 faces of 16 crystals), and five elements' mean surface energies within 21% of measurement; compounds' are untested."}, "notes": ["The surface stress is rough: in our test on one face of a metal, it went from 0.8 to 1.9 N/m with the mesh and the thickness.", "The slab is bare and stoichiometric. A learned potential (PET-OMat) chose its cut and starting positions, from which r²SCAN relaxed it. A reconstruction may have been missed, and no other thickness was tried."], "structure": {"cell": {"a": 2.986, "c": 3.013}, "sites": [["V", "1a", 0, 0, 0], ["B", "2d", "1/3", "2/3", 0.5]], "relaxed_in": "r²SCAN", "starting_structure": "a measured one from the Crystallography Open Database", "slab": {"atoms": 24, "thickness_A": 15.7, "surface_cell": {"a": 2.99, "b": 4.24, "gamma": 69.4}}}, "values": {"surface_energy_J_per_m2": 2.15, "work_function_eV": 4.68, "tensile_surface_stress_averaged_over_directions_N_per_m": 4.8, "outer_atoms_move_out_from_slab_middle_A": {"B": -0.04}}, "measured": ["Measured on VB2 (P6/mmm): work function 4.03 eV (298 K).", "Measured on VB2 (P6/mmm): work function 3.95 eV (thermionic constant term, thermionic emission)."], "ground_state": {"method": "r²SCAN", "program": "dft", "energy_above_hull_meV_per_atom": 0, "magnetic_order": "none"}, "notes_on_the_results": {"notes": ["The cut breaks 50.6 V–B (2.29 Å), 25.3 V–V (2.99 to 3.01 Å) and 8.4 B–B (1.72 Å) bonds per nm², for the two new faces together."]}, "run_times": {"this_property": ["The learned potential PET-OMat, screening and relaxations of candidate slabs, 3 runs (at most 112 atoms): from 22 s (1 face) to 84 s (12 faces) on 16 vCPUs, summing to 2.2 min.", "r²SCAN relaxation in a fixed cell, 3 runs (cell with vacuum): from 18 s (15 atoms, 169 k-points, 5 steps) to 50 s (36 atoms, 78 k-points, 4 steps) on 16 vCPUs, summing to 1.9 min.", "r²SCAN single point, 2 runs (cell with vacuum): 15 s (24 atoms, 361 k-points) and 20 s (36 atoms, 171 k-points) on 16 vCPUs (AMD EPYC).", "r²SCAN single point, 4 runs: from 3 s (3 atoms, 7,942 k-points) to 26 s (3 atoms, 12,274 k-points) on 4 vCPUs (AMD EPYC), summing to 58 s.", "Together these used 79 vCPU-minutes.", "These runs were for 3 cuts of its faces together."]}}